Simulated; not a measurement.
{"material": "amorphous SiO₂/largely crystalline HfO₂ with an oxide layer of 50% P and 50% V, at 10.9×10¹⁴ cations/cm²", "family": "thinner and thicker dipole layers between amorphous silica and largely crystalline hafnia", "design": {"dopant": "P", "codopant": "V", "share": 50, "cations": 12}, "added_cations_1e14_per_cm2": {"P": 5.44, "V": 5.44}, "method": "Learned potentials made this structure. NEP89 quenched the two films, and PET-MAD relaxed them, and then, with every mass set to 25 u, melted the middle of the stack at 5000 K, held it at 3200 K for 4.5 ps, cooled it to 1400 K in 9 ps and then to 100 K, and relaxed it. r²SCAN at 500 eV (PAW, Γ point, dipole correction) then relaxed it for up to 12 steps, towards 0.12 eV/Å. Atoms tagged 0 stayed where the potentials put them, and those tagged 2 moved as one body. The undoped stacks' and crystalline oxides' values were calculated beforehand in the DFT code, with the same PAW files. A threshold shift is the vacuum step of a blank, which is the same stack with a layer of HfO₂, less this stack's. In trials with P alone, at eight cations a cell, no chain of bonds joined the silica to the hafnia in 3 of 16 cells. The shift of such a cell is that of two separate faces with the oxide between them, and not of a bonded gate stack. The blank's layer has as many cations as this one. What HSE06 adds to the blank is taken from a blank with eight. No cell was tested for whether bonds still join the silica to the hafnia.", "check_against_measurements": "At this dose the method failed its check. With La, Al and Y, mean shifts from the blank were 0.37 V off, where predicting no shift gives 0.29, though the three came out in the measured order. From the stack with no layer, which wasn't the check's zero, they were 0.20 V off. The measured values were interpolated or scaled from other doses, and the other elements and quantities are unchecked at this one. No measured shift was compared for P. No measured shift was compared for V.", "limits": "There is no silicon channel, gate metal or fixed charge, and the layer was put at the interface by hand. The potentials have no explicit long-range electrostatics. PET-MAD's energies favour large dipoles more than r²SCAN's do, so it probably exaggerates differences between layers. The slab's free faces can set its gap. The melt's height is fixed by an assumed volume for each oxide, which the added thickness mostly repeats.", "note": "This is one small glass. Its step scatters from glass to glass by 0.6 to 1.2 V, depending on the layer, so only the mean of many is a prediction. A state's shares are as the DFT code divides it among the atoms, and another division would give other shares.", "zero_of_the_shifts": "The blank only adds HfO₂ to HfO₂, which should shift nothing, yet its vacuum step lies 0.41 ± 0.05 V from that of the stack with no layer, for an unknown cause. So the zero of these shifts is unsure by about that much, and those from the blank were mostly more negative than the measured ones.", "r2SCAN": {"vacuum_step_hafnia_less_silica_eV": -2.152, "slab_gap_eV": 1.625, "highest_filled_state_shares": {"O": 0.94, "Si": 0.01, "Hf": 0.0, "P": 0.05, "V": 0.0}, "lowest_empty_state_shares": {"O": 0.23, "Si": 0.0, "Hf": 0.0, "P": 0.01, "V": 0.75}, "threshold_shift_V": 0.169, "largest_force_left_eV_per_angstrom": 0.338, "dopants": {"P": {"effective_coordination_number": 3.93, "oxygen_bond_angstrom": 1.535, "share_of_its_oxygens_on_Si": 0.21, "share_of_its_oxygens_on_Hf": 0.46}, "V": {"effective_coordination_number": 3.74, "oxygen_bond_angstrom": 1.717, "share_of_its_oxygens_on_Si": 0.22, "share_of_its_oxygens_on_Hf": 0.22}}, "Si_O_Si_bridges": 43, "oxygens_on_one_Si": 10, "O_O_bonds": 0}, "structure_from_the_learned_potentials": {"cell_angstrom": [10.5, 10.5, 32.0], "elements": "O O O O Si O Si O O O O O Si O O Si Si Si O Si Si O O O Si O Si O O Si O O O Si O O O O O Si Si O O Si O O O O O Si Si O O O O O O Si Si O Si O O O Si Si O O Si O O Si O O Hf Hf O O O O O O O O O Hf Hf O Hf O Hf Hf Hf Hf O O Hf O Hf O O O O O O O O Hf Hf O Hf Hf Hf O O O Hf O O O O O O Hf O Hf O O O O O O Hf Hf O O O Hf O O O O Hf Hf O O O P O O O O O O P O O O O V O O P P O O O O O P O O V O V V O O O P V O V O O O", "tags": "101100001101111010111001000011101101111100010001011101000000111001010010112112121122211212111222212212111212222211222221211211111212212111122212111111111111111111111111111111111111111111", "positions_angstrom": [[2.72, 8.589, 9.612], [8.443, 6.073, 7.798], [9.193, 0.312, 11.846], [5.159, 10.162, 11.841], [9.724, 2.888, 8.279], [2.887, 0.908, 7.984], [4.263, 3.494, 6.952], [10.034, 6.24, 5.788], [0.466, 9.512, 10.127], [6.179, 2.46, 13.267], [4.219, 4.968, 6.285], [10.192, 6.518, 10.222], [3.592, 1.78, 9.154], [4.372, 7.363, 10.879], [1.13, 5.347, 12.381], [7.697, 0.242, 5.809], [2.189, 1.434, 11.842], [8.454, 5.959, 6.165], [8.648, 2.876, 12.048], [2.267, 5.425, 13.565], [4.853, 6.854, 12.32], [3.634, 6.554, 8.146], [2.22, 6.694, 5.982], [0.654, 1.976, 11.905], [1.938, 1.7, 6.897], [7.77, 4.581, 5.574], [6.352, 8.117, 6.068], [4.83, 7.526, 5.924], [7.984, 5.427, 10.328], [5.888, 0.253, 10.542], [6.947, 1.348, 10.993], [3.028, 2.708, 6.196], [8.902, 8.726, 8.856], [9.168, 5.689, 9.234], [8.655, 2.882, 7.092], [9.482, 1.972, 9.666], [5.102, 0.026, 14.394], [3.699, 5.967, 13.02], [2.706, 2.05, 10.451], [9.654, 1.802, 11.299], [7.491, 9.409, 8.452], [9.236, 10.458, 5.365], [0.541, 7.594, 7.883], [1.816, 9.083, 10.89], [6.641, 9.567, 5.336], [3.904, 3.24, 8.544], [10.012, 4.357, 8.914], [6.712, 9.606, 9.822], [6.643, 8.289, 7.651], [3.358, 7.063, 9.636], [7.047, 2.64, 11.923], [2.276, 10.31, 11.795], [7.672, 0.173, 7.443], [1.465, 7.793, 11.79], [0.144, 10.117, 7.65], [0.609, 8.67, 5.482], [5.844, 3.1, 6.78], [0.024, 8.908, 8.731], [0.727, 7.261, 6.282], [7.322, 1.73, 5.257], [1.053, 6.36, 11.124], [2.363, 3.944, 14.266], [2.26, 5.968, 10.124], [1.306, 0.767, 5.725], [0.179, 10.134, 6.02], [5.77, 9.599, 13.238], [0.671, 2.4, 7.698], [6.306, 3.755, 11.006], [3.73, 6.478, 6.549], [7.495, 7.1, 5.523], [4.881, 0.913, 9.511], [7.357, 3.101, 6.163], [5.32, 5.291, 23.092], [1.899, 1.421, 21.987], [7.395, 7.065, 26.315], [1.029, 3.505, 22.562], [2.619, 6.552, 21.544], [8.543, 1.816, 26.743], [7.474, 4.279, 19.582], [8.869, 3.567, 24.93], [9.72, 9.54, 19.191], [7.898, 6.614, 22.04], [3.292, 5.312, 26.74], [0.895, 3.563, 24.737], [0.856, 8.815, 26.696], [0.651, 0.004, 22.612], [8.923, 2.035, 21.347], [8.544, 8.814, 26.743], [6.182, 3.468, 22.667], [6.143, 3.568, 24.73], [1.149, 8.679, 19.455], [6.039, 10.45, 19.022], [0.945, 7.174, 22.519], [7.395, 3.566, 26.316], [3.298, 8.819, 26.739], [6.102, 8.817, 26.684], [4.734, 8.818, 25.21], [1.814, 10.276, 18.676], [9.986, 8.816, 25.221], [3.298, 1.816, 26.739], [8.005, 3.916, 22.051], [3.614, 3.566, 24.922], [7.354, 8.882, 22.899], [7.241, 1.585, 22.35], [1.491, 9.058, 21.483], [3.619, 7.066, 24.93], [4.501, 0.254, 17.834], [4.734, 1.818, 25.21], [7.398, 0.064, 26.316], [0.854, 1.817, 26.698], [9.986, 1.817, 25.222], [2.148, 3.564, 26.32], [6.0, 10.437, 22.42], [9.471, 0.036, 21.578], [8.867, 7.069, 24.925], [6.098, 5.317, 26.687], [2.148, 7.066, 26.321], [6.145, 7.064, 24.728], [0.897, 7.069, 24.736], [4.995, 7.051, 20.894], [3.618, 0.068, 24.923], [2.818, 3.798, 21.949], [6.696, 1.915, 19.353], [2.152, 0.065, 26.322], [0.518, 7.42, 17.968], [6.053, 7.175, 22.66], [0.086, 5.362, 22.959], [10.15, 1.927, 23.081], [4.819, 0.437, 20.778], [0.85, 5.32, 26.688], [4.825, 1.869, 23.027], [8.54, 5.318, 26.74], [4.732, 5.315, 25.212], [3.589, 2.107, 21.15], [6.102, 1.819, 26.683], [4.835, 8.816, 23.098], [10.147, 8.658, 23.143], [8.923, 5.317, 20.819], [4.459, 5.951, 16.456], [8.871, 0.066, 24.93], [0.896, 0.065, 24.741], [6.146, 0.065, 24.73], [8.586, 8.613, 21.347], [9.982, 5.319, 25.216], [2.408, 1.484, 16.63], [5.627, 5.568, 9.43], [3.235, 1.836, 13.014], [8.945, 10.123, 13.249], [9.759, 5.29, 18.918], [8.365, 2.524, 16.236], [6.269, 8.526, 18.211], [4.554, 2.5, 15.372], [5.364, 3.479, 20.704], [3.062, 2.24, 19.264], [9.228, 0.332, 18.461], [6.2, 5.982, 11.945], [9.71, 8.904, 13.458], [7.892, 7.242, 19.705], [6.017, 6.127, 18.472], [4.56, 5.275, 17.863], [8.096, 6.947, 17.278], [7.81, 0.087, 17.991], [6.279, 3.361, 19.41], [6.462, 5.238, 10.577], [3.567, 5.626, 19.373], [1.708, 6.098, 14.939], [5.347, 8.041, 13.307], [5.433, 3.671, 18.144], [10.349, 5.291, 16.358], [3.584, 6.826, 20.368], [9.198, 0.767, 14.301], [7.024, 9.723, 20.659], [4.712, 1.738, 14.022], [10.244, 7.166, 20.89], [1.483, 4.437, 15.759], [9.648, 1.741, 15.784], [7.375, 9.86, 13.272], [10.073, 0.614, 17.186], [10.257, 3.631, 21.007], [7.074, 7.273, 18.403], [2.934, 0.979, 18.032], [9.362, 1.526, 19.41], [9.826, 6.268, 17.59], [0.38, 2.915, 15.602], [2.503, 4.402, 17.023], [3.087, 8.001, 19.538]]}, "structure_after_r2SCAN": {"cell_angstrom": [10.5, 10.5, 32.0], "elements": "O O O O Si O Si O O O O O Si O O Si Si Si O Si Si O O O Si O Si O O Si O O O Si O O O O O Si Si O O Si O O O O O Si Si O O O O O O Si Si O Si O O O Si Si O O Si O O Si O O Hf Hf O O O O O O O O O Hf Hf O Hf O Hf Hf Hf Hf O O Hf O Hf O O O O O O O O Hf Hf O Hf Hf Hf O O O Hf O O O O O O Hf O Hf O O O O O O Hf Hf O O O Hf O O O O Hf Hf O O O P O O O O O O P O O O O V O O P P O O O O O P O O V O V V O O O P V O V O O O", "tags": "101100001101111010111001000011101101111100010001011101000000111001010010112112121122211212111222212212111212222211222221211211111212212111122212111111111111111111111111111111111111111111", "positions_angstrom": [[2.763, 8.563, 9.68], [8.443, 6.073, 7.798], [9.088, 0.218, 11.721], [4.996, 9.787, 11.686], [9.724, 2.888, 8.279], [2.887, 0.908, 7.984], [4.263, 3.494, 6.952], [10.034, 6.24, 5.788], [0.488, 9.484, 10.128], [6.1, 2.675, 13.402], [4.219, 4.968, 6.285], [10.099, 6.546, 10.213], [3.564, 1.791, 9.157], [4.288, 7.112, 10.901], [1.002, 5.244, 12.27], [7.697, 0.242, 5.809], [2.146, 1.382, 11.822], [8.454, 5.959, 6.165], [8.582, 2.759, 12.081], [2.071, 5.232, 13.503], [4.732, 6.605, 12.344], [3.634, 6.554, 8.146], [2.22, 6.694, 5.982], [0.591, 1.874, 11.925], [1.938, 1.7, 6.897], [7.77, 4.581, 5.574], [6.352, 8.117, 6.068], [4.83, 7.526, 5.924], [7.948, 5.373, 10.345], [5.775, 0.159, 10.586], [6.68, 1.168, 11.413], [3.028, 2.708, 6.196], [8.902, 8.733, 8.862], [9.12, 5.666, 9.234], [8.655, 2.882, 7.092], [9.436, 1.97, 9.664], [5.225, -0.056, 14.176], [3.553, 5.736, 13.056], [2.612, 2.017, 10.421], [9.598, 1.733, 11.283], [7.491, 9.409, 8.452], [9.236, 10.458, 5.365], [0.541, 7.594, 7.883], [1.807, 9.031, 10.923], [6.641, 9.567, 5.336], [3.904, 3.24, 8.544], [10.012, 4.357, 8.914], [6.74, 9.682, 9.812], [6.643, 8.289, 7.651], [3.292, 7.001, 9.629], [6.966, 2.593, 12.037], [2.24, 10.264, 11.832], [7.672, 0.173, 7.443], [1.427, 7.723, 11.79], [0.144, 10.117, 7.65], [0.609, 8.67, 5.482], [5.844, 3.1, 6.78], [0.024, 8.908, 8.731], [0.727, 7.261, 6.282], [7.322, 1.73, 5.257], [0.963, 6.327, 11.076], [2.023, 3.72, 14.15], [2.128, 5.943, 10.033], [1.306, 0.767, 5.725], [0.179, 10.134, 6.02], [5.7, 9.342, 13.079], [0.671, 2.4, 7.698], [6.354, 3.577, 10.901], [3.73, 6.478, 6.549], [7.495, 7.1, 5.523], [4.858, 0.956, 9.576], [7.357, 3.101, 6.163], [4.543, 4.757, 22.854], [1.123, 0.896, 21.694], [6.621, 6.536, 26.062], [0.238, 2.983, 22.306], [1.833, 6.039, 21.216], [7.768, 1.286, 26.489], [6.671, 3.988, 19.364], [8.095, 3.038, 24.676], [9.111, 9.156, 18.796], [7.1, 6.088, 21.773], [2.518, 4.782, 26.487], [0.121, 3.033, 24.484], [0.082, 8.286, 26.442], [-0.134, -0.506, 22.344], [8.115, 1.519, 21.065], [7.77, 8.284, 26.49], [5.426, 2.934, 22.44], [5.369, 3.038, 24.477], [0.51, 8.295, 19.146], [5.44, 10.06, 18.75], [0.186, 6.649, 22.232], [6.621, 3.036, 26.063], [2.524, 8.29, 26.486], [5.328, 8.288, 26.431], [3.96, 8.288, 24.956], [1.263, 9.799, 18.277], [9.212, 8.287, 24.967], [2.523, 1.287, 26.486], [7.216, 3.384, 21.762], [2.84, 3.036, 24.669], [6.567, 8.358, 22.63], [6.494, 1.054, 22.196], [0.718, 8.567, 21.183], [2.844, 6.537, 24.676], [3.957, -0.013, 17.541], [3.96, 1.288, 24.956], [6.624, -0.465, 26.063], [0.079, 1.288, 26.444], [9.212, 1.287, 24.968], [1.374, 3.035, 26.066], [5.224, 9.936, 22.15], [8.713, -0.485, 21.283], [8.093, 6.539, 24.671], [5.324, 4.787, 26.434], [1.374, 6.536, 26.067], [5.37, 6.535, 24.475], [0.123, 6.539, 24.483], [4.222, 6.563, 20.653], [2.844, -0.461, 24.67], [2.033, 3.288, 21.72], [6.174, 1.544, 19.309], [1.378, -0.464, 26.068], [-0.221, 6.986, 17.762], [5.263, 6.637, 22.401], [-0.682, 4.846, 22.704], [9.369, 1.394, 22.815], [4.116, 0.001, 20.474], [0.076, 4.791, 26.435], [4.038, 1.343, 22.764], [7.766, 4.789, 26.486], [3.957, 4.786, 24.958], [2.814, 1.624, 20.898], [5.328, 1.289, 26.43], [4.063, 8.31, 22.844], [9.398, 8.145, 22.88], [8.19, 4.83, 20.57], [4.145, 5.042, 15.971], [8.096, -0.464, 24.677], [0.122, -0.465, 24.487], [5.371, -0.464, 24.477], [7.814, 8.094, 21.118], [9.208, 4.79, 24.962], [1.854, 1.156, 16.33], [5.626, 5.429, 9.385], [3.281, 1.788, 12.923], [8.787, 9.983, 13.086], [9.016, 4.818, 18.62], [7.952, 2.417, 16.068], [5.64, 8.165, 17.916], [4.362, 2.177, 15.394], [4.603, 3.006, 20.489], [2.317, 1.796, 19.002], [8.62, -0.026, 18.155], [6.082, 5.734, 11.956], [9.764, 8.97, 13.45], [7.133, 6.81, 19.431], [5.211, 5.78, 18.11], [3.878, 4.675, 17.464], [7.402, 6.494, 17.016], [7.186, -0.202, 17.691], [5.585, 2.948, 19.26], [6.431, 5.09, 10.546], [2.905, 5.071, 19.109], [1.38, 5.855, 14.849], [5.199, 7.817, 13.325], [4.771, 3.155, 17.96], [9.852, 4.978, 16.06], [2.845, 6.269, 20.058], [8.629, 0.665, 14.118], [6.324, 9.298, 20.404], [4.717, 1.653, 13.967], [9.446, 6.635, 20.666], [1.025, 4.181, 15.575], [9.174, 1.559, 15.589], [7.328, 9.392, 12.951], [9.48, 0.329, 16.902], [9.468, 3.119, 20.758], [6.342, 6.841, 18.112], [2.337, 0.59, 17.723], [8.777, 1.106, 19.162], [9.137, 5.831, 17.319], [-0.021, 2.656, 15.364], [2.023, 4.107, 16.91], [2.362, 7.453, 19.22]]}, "run_times": ["melt and quench of 2 cells with the learned potential PET-MAD, 64 runs (186 atoms): 2,482 to 6,458 s each on 4 vCPUs (AMD EPYC, Intel Xeon).", "r²SCAN relaxation, 127 runs (186 atoms): 178 to 1,046 s each on 16 vCPUs (AMD EPYC, Intel Xeon).", "HSE06 single point, 4 runs (186 atoms): 775 to 1,343 s each on 16 vCPUs (AMD EPYC, Intel Xeon)."]}